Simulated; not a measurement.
{"material": "amorphous Ti₀.₆Y₀.₄O₁.₈ on monolayer WS₂", "family": "amorphous insulators on monolayer channels", "design": {"channel": "WS2", "host": "Ti", "guest": "Y", "share": 0.4, "nitrogen": 0}, "what": "one periodic stack of amorphous Ti₀.₆Y₀.₄O₁.₈ and monolayer WS₂, with two interfaces", "formula": "Ti24W12Y16H8O76S24", "method": "A stack is periodic, with one perfect trigonal prismatic sheet of 12 formula units between the two faces of a film of the insulator. The film was melted and quenched alone by the learned potential PET-MAD, with every mass set to 25 u, and four hydrogens on each face, which extra anions balance (two H₂O in an oxide). Restraints kept it within 21 Å, the anions apart, and each hydrogen on an anion near its face. That potential, with D3's dispersion, laid the sheet on the film and set the stack's height. Then r²SCAN+rVV10 relaxed its atoms for up to about eight steps at Γ, and r²SCAN at one other k-point lined up the sheet and the film's middle by the potentials at their atoms. The insulator's edges are medians over 6 cells of the glass alone, which PET-MAD quenched and r²SCAN relaxed. They are from PBE0 with 1/ε∞ of exact exchange, in one snapshot of PET-MAD's zero-point and 300 K vibrations. The sheet is cut from the 2H crystal, as r²SCAN+rVV10 relaxes that. Its edges are the free sheet's in HSE06, each moved as spin–orbit coupling moves r²SCAN's. The code is our DFT code, but for the crystal, the spin–orbit shifts and the glass's ε∞, which are VASP's.", "check_against_measurements": {"summary": "This method failed its check, against 20 barriers for holes by photoemission on MoS₂ and WS₂ of one or more layers. A change of insulator was 1.31 eV off (root mean square), where 0.5 was allowed and predicting no change gives 1.28. The values were 1.0 eV off, and the worst, one each of TiO₂ and ZnO, 2.5 eV. Three changes of channel on silica were 0.95 eV off, against 0.57. Six conduction edges by internal photoemission were from 0.4 eV too low to 1.4 eV too high. These figures are from before hydrogen was tethered to the anions in the melt. The channel's gap, which the barrier for electrons subtracts, is unchecked, as are the density, the permittivity and the bonds.", "properties": {}}, "caveats": ["The barriers rest on the dipoles of the film's faces, which the potential and the assumed amount of hydrogen set, and the standard errors leave that out. The potential feels no long-range field, and nothing keeps a film unpolarised. So a stack's barriers are for the film's middle, between faces whose own can differ by 2 eV. An insulator that is grown on a sheet may meet it quite differently, and its screening of the sheet's gap isn't included.", "A stack has a gap if r²SCAN gives it over 0.3 eV at its one k-point. The others are averaged in, and the mean is unsound if they are the majority.", "By our own rule, a cell is partly crystallised if its cations' strongest Bragg peak is over half a perfect crystal's. Glassy ones have 0.15 to 0.4 of it, and some lie between.", "The hybrid's gaps of these glasses can miss those of real films by about 2 eV either way. Silica's is 9.9 eV against a measured 8.9 (Afanas'ev and Stesmans, 2000).", "The quick quench leaves defects in some films, such as molecules of water, or silicon with under four anions."], "this_stack": {"electron_barrier_ev": 0.643, "hole_barrier_ev": 2.357, "r2scan_gap_at_one_k_point_ev": 1.895}, "mean_of_all_stacks": {"electron_barrier_ev": 1.082, "hole_barrier_ev": 1.915, "percent_with_a_gap": 100.0}, "partly_crystallised": false, "strongest_bragg_peak_of_the_cations": 0.199, "closest_pair_across_without_hydrogen": {"atoms": "S–O", "angstrom": 2.83}, "hydrogens_on_no_anion": 0, "oxygens_with_two_or_more_hydrogens": 0, "quench_ps": 14.4, "structure_from_learned_potential": {"lattice_angstrom": [[10.97, 0.0, 0.0], [-5.485, 9.5, 0.0], [0.0, 0.0, 25.747]], "sites_fractional": [["W", 0.1606, 0.6658, 0.068], ["S", 0.8271, 0.3329, 0.0083], ["S", 0.8274, 0.3332, 0.1295], ["W", 0.3276, 0.9999, 0.068], ["S", 0.9936, 0.6677, 0.0087], ["S", 0.9948, 0.6674, 0.1291], ["W", 0.1608, 0.1663, 0.0682], ["S", 0.8276, 0.8329, 0.0078], ["S", 0.8271, 0.8332, 0.1291], ["W", 0.3274, 0.4996, 0.0681], ["S", 0.9937, 0.1667, 0.0078], ["S", 0.9939, 0.1664, 0.129], ["W", 0.4939, 0.8326, 0.0682], ["S", 0.1599, 0.499, 0.0075], ["S", 0.1608, 0.5004, 0.1289], ["W", 0.4943, 0.3337, 0.0681], ["S", 0.1606, 0.9994, 0.0076], ["S", 0.1623, 0.0005, 0.1286], ["W", 0.6604, 0.6662, 0.0684], ["S", 0.3272, 0.333, 0.0074], ["S", 0.3273, 0.3331, 0.1287], ["W", 0.8273, 0.9994, 0.0683], ["S", 0.4941, 0.6665, 0.0075], ["S", 0.4935, 0.6668, 0.129], ["W", 0.6609, 0.1664, 0.0687], ["S", 0.3274, 0.8328, 0.0074], ["S", 0.3262, 0.8322, 0.1281], ["W", 0.8269, 0.4995, 0.0689], ["S", 0.4951, 0.1667, 0.0076], ["S", 0.4937, 0.1666, 0.1286], ["W", 0.994, 0.8343, 0.0687], ["S", 0.6619, 0.5001, 0.0077], ["S", 0.6606, 0.4999, 0.1293], ["W", 0.994, 0.3331, 0.0685], ["S", 0.6608, 0.0002, 0.0078], ["S", 0.6602, 0.9991, 0.1288], ["Y", 0.4773, 0.272, 0.5039], ["Ti", 0.2074, 0.587, 0.6108], ["O", 0.2645, 0.0054, 0.781], ["O", 0.024, 0.9426, 0.6906], ["Ti", 0.2173, 0.8244, 0.7634], ["O", 0.253, 0.5837, 0.6808], ["Ti", 0.4136, 0.6722, 0.7253], ["Ti", 0.1446, 0.1257, 0.6754], ["O", 0.1305, 0.7065, 0.6107], ["O", 0.1252, 0.5873, 0.3707], ["O", 0.7602, 0.2402, 0.4693], ["O", 0.8703, 0.3829, 0.3618], ["Y", 0.6782, 0.8463, 0.325], ["Ti", 0.6009, 0.0022, 0.7174], ["O", 0.5039, 0.022, 0.5815], ["Ti", 0.0063, 0.6026, 0.3129], ["O", 0.7478, 0.6344, 0.7574], ["O", 0.6688, 0.4486, 0.4655], ["Y", 0.9794, 0.3357, 0.5064], ["O", 0.643, 0.2893, 0.5597], ["O", 0.327, 0.4864, 0.5922], ["O", 0.5578, 0.8349, 0.6799], ["O", 0.3872, 0.8345, 0.7478], ["O", 0.8387, 0.5189, 0.2725], ["Ti", 0.9644, 0.0686, 0.3921], ["O", 0.0069, 0.2638, 0.4185], ["Y", 0.9119, 0.2239, 0.6409], ["O", 0.3847, 0.409, 0.5038], ["O", 0.0817, 0.7394, 0.7118], ["O", 0.5274, 0.1327, 0.7307], ["O", 0.9531, 0.506, 0.4565], ["O", 0.5904, 0.7533, 0.7779], ["Y", 0.7687, 0.8315, 0.7155], ["Y", 0.0608, 0.0067, 0.5077], ["O", 0.1253, 0.6966, 0.8143], ["O", 0.4893, 0.354, 0.7861], ["Ti", 0.8291, 0.8164, 0.5953], ["O", 0.2596, 0.9828, 0.6376], ["Y", 0.5377, 0.9829, 0.4228], ["Ti", 0.4984, 0.2716, 0.3495], ["Ti", 0.265, 0.3104, 0.5665], ["O", 0.7224, 0.9512, 0.4056], ["O", 0.7053, 0.2509, 0.2687], ["O", 0.5866, 0.8873, 0.4979], ["O", 0.6766, 0.1071, 0.6579], ["Ti", 0.031, 0.3617, 0.3534], ["O", 0.4297, 0.7293, 0.3172], ["O", 0.0527, 0.4587, 0.2829], ["Y", 0.4345, 0.6309, 0.513], ["O", 0.125, 0.7689, 0.2839], ["O", 0.5295, 0.5946, 0.7035], ["O", 0.4231, 0.5728, 0.4193], ["O", 0.8155, 0.6908, 0.6486], ["O", 0.6477, 0.3983, 0.6667], ["O", 0.4219, 0.3072, 0.5926], ["O", 0.9174, 0.9274, 0.4409], ["O", 0.5457, 0.4014, 0.2952], ["O", 0.1153, 0.236, 0.5112], ["O", 0.8064, 0.1522, 0.5609], ["O", 0.5784, 0.5825, 0.8507], ["O", 0.8158, 0.9439, 0.6355], ["Ti", 0.0904, 0.8346, 0.6468], ["O", 0.8282, 0.4472, 0.7916], ["O", 0.4671, 0.9711, 0.2224], ["O", 0.7521, 0.0229, 0.746], ["O", 0.1397, 0.1237, 0.4051], ["O", 0.333, 0.2109, 0.6977], ["O", 0.3369, 0.5338, 0.7714], ["O", 0.9417, 0.5059, 0.9056], ["O", 0.9201, 0.6927, 0.3451], ["O", 0.8368, 0.9205, 0.5328], ["Y", 0.5579, 0.5169, 0.6315], ["O", 0.2729, 0.0988, 0.5292], ["O", 0.342, 0.7731, 0.4142], ["Ti", 0.7348, 0.1913, 0.3291], ["Ti", 0.5667, 0.5495, 0.7802], ["Y", 0.6074, 0.9015, 0.5982], ["O", 0.0179, 0.8641, 0.5801], ["Ti", 0.5887, 0.5347, 0.4174], ["Ti", 0.145, 0.6509, 0.4479], ["Y", 0.2422, 0.3409, 0.4342], ["O", 0.6437, 0.6542, 0.3603], ["O", 0.0547, 0.421, 0.5877], ["Ti", 0.3295, 0.6248, 0.3702], ["Ti", 0.7759, 0.3903, 0.428], ["O", 0.1185, 0.1782, 0.6109], ["Y", 0.3674, 0.9102, 0.2924], ["O", 0.5979, 0.0027, 0.3284], ["O", 0.4853, 0.0765, 0.4852], ["O", 0.924, 0.954, 0.3324], ["O", 0.6483, 0.676, 0.4707], ["O", 0.1566, 0.7927, 0.484], ["Ti", 0.9883, 0.5216, 0.8375], ["Y", 0.8419, 0.5269, 0.7057], ["O", 0.0628, 0.2131, 0.7065], ["Ti", 0.7156, 0.5594, 0.3097], ["Ti", 0.4047, 0.18, 0.7567], ["Ti", 0.9655, 0.841, 0.2937], ["Ti", 0.7356, 0.8646, 0.4708], ["Ti", 0.6481, 0.1459, 0.5321], ["O", 0.3604, 0.7326, 0.5716], ["O", 0.4358, 0.3327, 0.4069], ["Y", 0.2873, 0.9029, 0.5523], ["O", 0.6275, 0.7031, 0.5797], ["O", 0.9426, 0.3942, 0.6947], ["O", 0.201, 0.5379, 0.4815], ["O", 0.0798, 0.9667, 0.2442], ["O", 0.6192, 0.2085, 0.3837], ["Y", 0.5126, 0.1868, 0.6396], ["Y", 0.1144, 0.4092, 0.7432], ["O", 0.2225, 0.4246, 0.3549], ["O", 0.7806, 0.7414, 0.2717], ["O", 0.0422, 0.4037, 0.8221], ["O", 0.9034, 0.18, 0.3279], ["O", 0.3819, 0.0979, 0.3288], ["O", 0.6908, 0.4627, 0.3745], ["H", 0.7539, 0.3566, 0.2638], ["H", 0.091, 0.0584, 0.2365], ["H", 0.9992, 0.405, 0.2533], ["H", 0.5487, 0.0625, 0.2185], ["H", 0.585, 0.7855, 0.8119], ["H", 0.9367, 0.5758, 0.9268], ["H", 0.5347, 0.5, 0.8723], ["H", 0.7896, 0.3466, 0.7892]]}, "structure_after_r2scan": {"lattice_angstrom": [[10.97, 0.0, 0.0], [-5.485, 9.5, 0.0], [0.0, 0.0, 25.747]], "sites_fractional": [["W", 0.1305, 0.7028, 0.0814], ["S", 0.7966, 0.3693, 0.0208], ["S", 0.7976, 0.3702, 0.1426], ["W", 0.2975, 0.0367, 0.0822], ["S", 0.9635, 0.7033, 0.0209], ["S", 0.9642, 0.7032, 0.1427], ["W", 0.131, 0.2036, 0.082], ["S", 0.7973, 0.8697, 0.021], ["S", 0.798, 0.8711, 0.1431], ["W", 0.2975, 0.5368, 0.0821], ["S", 0.9645, 0.2034, 0.0208], ["S", 0.964, 0.2037, 0.1428], ["W", 0.4639, 0.87, 0.0822], ["S", 0.1312, 0.5363, 0.0206], ["S", 0.1303, 0.5367, 0.1426], ["W", 0.4642, 0.3704, 0.0819], ["S", 0.1311, 0.0369, 0.0211], ["S", 0.1308, 0.037, 0.1431], ["W", 0.6311, 0.7037, 0.0823], ["S", 0.2975, 0.3703, 0.0211], ["S", 0.2977, 0.3702, 0.143], ["W", 0.7978, 0.0369, 0.0817], ["S", 0.4644, 0.7035, 0.0213], ["S", 0.4641, 0.7036, 0.1433], ["W", 0.6306, 0.2032, 0.082], ["S", 0.2978, 0.8704, 0.021], ["S", 0.2953, 0.8681, 0.1426], ["W", 0.7969, 0.5363, 0.0819], ["S", 0.4639, 0.2033, 0.021], ["S", 0.4641, 0.2044, 0.1427], ["W", 0.9642, 0.8705, 0.082], ["S", 0.6306, 0.5372, 0.0211], ["S", 0.6309, 0.5366, 0.1431], ["W", 0.964, 0.37, 0.0815], ["S", 0.6304, 0.0365, 0.021], ["S", 0.6317, 0.0364, 0.1426], ["Y", 0.4893, 0.2617, 0.4988], ["Ti", 0.2178, 0.5797, 0.6068], ["O", 0.2713, 0.998, 0.7761], ["O", 0.0381, 0.9398, 0.6858], ["Ti", 0.2236, 0.8166, 0.76], ["O", 0.254, 0.5725, 0.6769], ["Ti", 0.408, 0.6571, 0.7262], ["Ti", 0.1511, 0.1214, 0.6689], ["O", 0.1442, 0.7021, 0.6056], ["O", 0.1406, 0.5669, 0.3605], ["O", 0.7777, 0.2378, 0.4642], ["O", 0.888, 0.3734, 0.3529], ["Y", 0.6858, 0.8302, 0.3173], ["Ti", 0.6032, 0.9865, 0.7123], ["O", 0.5162, 0.0115, 0.5738], ["Ti", 0.0063, 0.5651, 0.3033], ["O", 0.7601, 0.6342, 0.7532], ["O", 0.6848, 0.4394, 0.4595], ["Y", 0.9951, 0.3362, 0.5002], ["O", 0.6545, 0.2752, 0.554], ["O", 0.3347, 0.475, 0.5929], ["O", 0.5664, 0.817, 0.6775], ["O", 0.3939, 0.8294, 0.743], ["O", 0.836, 0.492, 0.2658], ["Ti", 0.9802, 0.0685, 0.3834], ["O", 0.0247, 0.2627, 0.413], ["Y", 0.9151, 0.2178, 0.6346], ["O", 0.3999, 0.4039, 0.5003], ["O", 0.0933, 0.7359, 0.7069], ["O", 0.5292, 0.1186, 0.7228], ["O", 0.9701, 0.5001, 0.4477], ["O", 0.5899, 0.7353, 0.7745], ["Y", 0.7811, 0.831, 0.7133], ["Y", 0.0593, 0.0184, 0.5209], ["O", 0.1257, 0.6878, 0.8099], ["O", 0.5015, 0.3414, 0.7817], ["Ti", 0.8231, 0.7929, 0.594], ["O", 0.2791, 0.9795, 0.63], ["Y", 0.5339, 0.9734, 0.4094], ["Ti", 0.5104, 0.2491, 0.3514], ["Ti", 0.2823, 0.3121, 0.5613], ["O", 0.7151, 0.925, 0.3985], ["O", 0.7264, 0.2312, 0.2587], ["O", 0.5957, 0.8753, 0.4937], ["O", 0.6808, 0.0891, 0.652], ["Ti", 0.0515, 0.3514, 0.3471], ["O", 0.4455, 0.7123, 0.3088], ["O", 0.0586, 0.4267, 0.2741], ["Y", 0.4512, 0.6269, 0.5063], ["O", 0.1216, 0.7208, 0.2711], ["O", 0.5002, 0.5495, 0.709], ["O", 0.4368, 0.5582, 0.414], ["O", 0.797, 0.6726, 0.6499], ["O", 0.6505, 0.3852, 0.6636], ["O", 0.4322, 0.2965, 0.5871], ["O", 0.9448, 0.9736, 0.446], ["O", 0.5466, 0.3603, 0.2923], ["O", 0.1342, 0.2435, 0.5065], ["O", 0.8226, 0.1433, 0.5541], ["O", 0.5819, 0.5719, 0.8471], ["O", 0.8213, 0.9306, 0.6323], ["Ti", 0.1121, 0.8325, 0.6418], ["O", 0.8309, 0.4482, 0.7872], ["O", 0.454, 0.0295, 0.2287], ["O", 0.7553, 0.0129, 0.7425], ["O", 0.1568, 0.1331, 0.3795], ["O", 0.3378, 0.2053, 0.6923], ["O", 0.3068, 0.5439, 0.7748], ["O", 0.9373, 0.5096, 0.9034], ["O", 0.9305, 0.6689, 0.3402], ["O", 0.8273, 0.8906, 0.5322], ["Y", 0.5511, 0.501, 0.6337], ["O", 0.2777, 0.0824, 0.5196], ["O", 0.3516, 0.757, 0.4038], ["Ti", 0.7524, 0.176, 0.3207], ["Ti", 0.5823, 0.5387, 0.7768], ["Y", 0.6123, 0.8865, 0.5941], ["O", 0.0153, 0.8463, 0.5814], ["Ti", 0.6028, 0.526, 0.412], ["Ti", 0.1638, 0.6388, 0.4388], ["Y", 0.2563, 0.3304, 0.4283], ["O", 0.6461, 0.6302, 0.3507], ["O", 0.0645, 0.4153, 0.5827], ["Ti", 0.3458, 0.61, 0.3609], ["Ti", 0.7931, 0.3828, 0.4207], ["O", 0.1268, 0.158, 0.6009], ["Y", 0.3411, 0.9042, 0.2883], ["O", 0.6113, 0.9924, 0.319], ["O", 0.5003, 0.0682, 0.4775], ["O", 0.9208, 0.9202, 0.333], ["O", 0.6687, 0.6751, 0.4616], ["O", 0.1777, 0.7743, 0.4776], ["Ti", 0.987, 0.5173, 0.8357], ["Y", 0.8452, 0.5214, 0.7012], ["O", 0.0684, 0.2127, 0.6969], ["Ti", 0.7129, 0.5315, 0.302], ["Ti", 0.4115, 0.1704, 0.7504], ["Ti", 0.9722, 0.8127, 0.296], ["Ti", 0.7464, 0.864, 0.4644], ["Ti", 0.6624, 0.1343, 0.5244], ["O", 0.3709, 0.7205, 0.5666], ["O", 0.4504, 0.3179, 0.4066], ["Y", 0.3027, 0.8964, 0.543], ["O", 0.6217, 0.6807, 0.5777], ["O", 0.9381, 0.3838, 0.689], ["O", 0.2179, 0.5274, 0.4743], ["O", 0.1616, 0.9617, 0.2779], ["O", 0.6481, 0.2026, 0.3778], ["Y", 0.5232, 0.1751, 0.6327], ["Y", 0.1022, 0.3993, 0.7403], ["O", 0.2419, 0.4116, 0.3473], ["O", 0.7949, 0.7215, 0.2658], ["O", 0.0277, 0.3899, 0.8196], ["O", 0.918, 0.1613, 0.324], ["O", 0.3989, 0.0594, 0.3503], ["O", 0.699, 0.4463, 0.3684], ["H", 0.7685, 0.3376, 0.2547], ["H", 0.1836, 0.0583, 0.2795], ["H", 0.017, 0.369, 0.2439], ["H", 0.5494, 0.1077, 0.2328], ["H", 0.5871, 0.763, 0.8098], ["H", 0.9429, 0.5806, 0.9267], ["H", 0.5449, 0.4916, 0.8699], ["H", 0.7846, 0.3465, 0.7873]]}, "definitions": "The barrier for holes is the channel's valence edge less the insulator's, and that for electrons is the insulator's conduction edge less the channel's. By our own rule, the glass's valence edge passes over one filled level for every 20 anions, which in oxides usually puts it 0.2 to 0.7 eV under the highest, and with nitrogen can put it further. Its conduction edge passes over up to as many empty levels that are spread over fewer than ten atoms.", "run_times": ["r²SCAN and HSE06 on the channel in our DFT code, 2 runs (3 to 12 atoms): 22 to 28 s each on 16 vCPUs (AMD EPYC, Intel Xeon).", "melt, quench and vibrations of the glass with PET-MAD, 6 runs (98 atoms): 1,936 to 2,183 s each on 4 vCPUs (AMD EPYC).", "r²SCAN relaxation of the glass in our DFT code, 6 runs (98 atoms): 217 to 572 s each on 16 vCPUs (AMD EPYC, Intel Xeon).", "levels of the glass in our DFT code, once with HSE06 and twice with dielectric-dependent PBE0, 6 runs (98 atoms): 278 to 451 s each on 16 vCPUs (AMD EPYC).", "melt and quench of the film with PET-MAD, 16 runs (124 atoms): 1,839 to 3,782 s each on 4 vCPUs (AMD EPYC).", "relaxation of the sheet on the film with PET-MAD and D3, 16 runs (160 atoms): 332 to 733 s each on 4 vCPUs (AMD EPYC, Intel Xeon).", "r²SCAN+rVV10 relaxation of the stack in our DFT code, 16 runs (160 atoms): 65 to 120 s each on 16 vCPUs (AMD EPYC, Intel Xeon)."]}